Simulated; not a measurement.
{"material": "amorphous Si₆₃Ba₃₇ oxynitride with 51% N", "nominal_atomic_percent": {"Ba": 16.1, "N": 28.81, "O": 27.68, "Si": 27.41}, "how_its_cells_were_made": "The learned potential PET-MAD-S 1.6 cooled 6 melts of about 100 atoms (starting temperature 3600 to 4300 K) at 80 to 94 K/ps, with its pressure corrected to DFT's, to 45% of their starting temperature, and then to 300 K in a few ps. VASP, in r²SCAN+rVV10 without spin, then relaxed each glass's atoms and volume at 0 K. Springs kept the hot anions from pairing. So fast a quench leaves more disorder than a real glass has, and the composition may really crystallise or unmix.", "cell": "Number 4 of 6. One cell's values scatter about the glass's.", "atoms_in_the_cell": {"Ba": 17, "N": 30, "O": 28, "Si": 28}, "structure": {"method": "A learned potential's quench, last relaxed in r²SCAN+rVV10 by our DFT code.", "cubic_cell_side_angstrom": 11.708, "positions_angstrom": {"Ba": [[0.42, 2.35, 0.64], [7.06, 3.33, 10.75], [2.65, 3.54, 9.82], [5.71, 10.39, 11.34], [9.91, 9.5, 7.25], [3.04, 8.53, 2.91], [1.69, 1.23, 6.5], [10.99, 0.0, 10.01], [6.99, 7.18, 2.21], [3.14, 0.93, 2.88], [4.35, 6.86, 5.86], [2.86, 8.13, 9.74], [6.57, 3.61, 6.71], [7.43, 1.24, 2.84], [11.21, 9.06, 0.94], [11.69, 5.52, 6.49], [9.45, 4.61, 2.71]], "N": [[7.61, 8.1, 11.42], [1.86, 3.34, 4.94], [7.48, 5.78, 9.43], [5.42, 9.51, 6.75], [8.4, 1.49, 5.77], [5.83, 0.97, 6.77], [10.78, 1.78, 7.32], [10.76, 0.07, 4.82], [10.88, 3.07, 9.83], [3.76, 11.5, 8.07], [5.29, 1.75, 4.16], [8.36, 10.84, 10.45], [0.36, 7.88, 7.99], [10.66, 2.61, 4.53], [3.97, 3.7, 2.74], [2.37, 5.94, 3.99], [6.68, 11.13, 4.91], [0.55, 7.41, 10.78], [0.39, 4.23, 2.68], [10.06, 8.79, 9.81], [6.15, 0.67, 9.56], [11.35, 6.5, 4.08], [7.75, 10.99, 7.68], [4.54, 4.36, 5.12], [3.77, 11.26, 5.3], [7.15, 8.64, 9.04], [2.84, 8.97, 6.96], [7.65, 8.71, 6.15], [10.43, 5.87, 9.4], [5.12, 6.96, 10.45]], "O": [[9.1, 6.59, 7.21], [8.71, 1.54, 9.11], [9.05, 4.01, 8.02], [1.07, 11.45, 0.39], [10.02, 1.1, 2.15], [3.01, 2.69, 0.42], [5.62, 2.29, 1.05], [4.87, 4.6, 0.18], [0.76, 10.08, 3.36], [4.59, 7.0, 1.45], [9.55, 4.43, 0.08], [3.07, 10.72, 10.51], [6.72, 6.09, 6.12], [2.14, 9.01, 0.55], [2.77, 5.99, 11.42], [0.99, 6.64, 1.65], [10.34, 9.04, 4.6], [8.78, 6.84, 4.62], [9.57, 7.72, 2.37], [6.83, 3.85, 3.42], [0.71, 1.58, 3.15], [1.26, 10.43, 8.57], [5.69, 8.59, 4.06], [1.74, 1.13, 9.39], [4.46, 2.52, 8.49], [3.71, 10.89, 1.29], [0.45, 4.83, 11.34], [0.49, 10.02, 6.12]], "Si": [[7.72, 0.15, 9.25], [4.41, 6.21, 0.08], [5.3, 3.44, 3.86], [5.19, 0.49, 5.23], [0.55, 3.13, 3.93], [2.42, 10.57, 0.35], [4.35, 3.3, 1.13], [9.92, 2.62, 8.52], [11.51, 10.22, 4.61], [8.45, 9.11, 10.28], [7.37, 0.31, 6.32], [6.79, 7.21, 10.11], [2.48, 11.45, 9.17], [10.06, 1.53, 5.81], [8.91, 5.63, 8.61], [6.34, 9.48, 5.22], [10.1, 7.57, 3.87], [1.16, 6.26, 0.06], [7.98, 7.03, 6.05], [10.65, 4.57, 10.6], [3.08, 4.39, 4.19], [11.18, 7.51, 9.51], [10.85, 1.15, 3.49], [0.89, 5.81, 3.14], [3.88, 10.3, 6.73], [5.06, 1.01, 8.31], [6.89, 9.43, 7.61], [1.25, 9.18, 7.36]]}}, "density": {"method": "The volume that VASP's r²SCAN+rVV10 gave after the learned potential's quench.", "known_error": "It was 4% from the measured density (root mean square) in 45 oxide glasses and dense films.", "g_per_cm3": 4.13}, "thermal_conductivity": {"method": "Calculated by the harmonic theory of Allen and Feldman, in r²SCAN+rVV10 without spin, by our plane-wave PAW DFT code. That relaxed the cell's atoms again at its volume, to 0.003 eV/Å, and found its force constants by perturbation theory, at 500 eV and Γ. They were interpolated to 4×4×4 wavevectors, with the long-ranged forces of the Born charges. A mode's diffusivity sums its couplings to the others by the heat flux, and we gave that sum's delta function a Gaussian's standard deviation of 1.3 meV, which is four spacings of the lower half of the modes. The modes have Bose–Einstein statistics, and the structure is frozen at every temperature. Anharmonicity, the long free paths of sound waves, any electrons' heat and a film's interfaces are left out.", "known_error": "It usually reads low, and it failed its check on films. For about 55 bulk oxide glasses at room temperature, it gave a median 0.8 of the measured value, and 0.65 to 1.1 for eight in ten. About a quarter of those were measured as diffusivities, which we multiplied by our own heat capacities. For 19 oxide and nitride films the median was 0.8 too, but that range was 0.5 to 1.6, and it predicted the changes between one laboratory's films no better than assuming none. In–Zn and In–Ga–Zn oxides read 0.45 to 0.75, and no oxide of Hf or Zr could be checked. Other temperatures are nearly unchecked, and the cold values can be much lower still, as Si₃N₄'s was at 100 K.", "at_300_k_w_per_m_k": 0.588, "along_x_y_and_z_at_300_k_w_per_m_k": [0.645, 0.613, 0.507], "by_temperature_w_per_m_k": {"100 K": 0.29, "150 K": 0.401, "200 K": 0.483, "250 K": 0.543, "300 K": 0.588, "400 K": 0.649, "500 K": 0.686, "600 K": 0.709}}, "dielectric_response": {"method": "Perturbation theory in r²SCAN+rVV10 by our DFT code, on a shifted 2×2×2 mesh, with the ions' part from the harmonic modes at Γ. One soft mode can dominate that part in a cell.", "known_error": "These weren't themselves checked against measurements. In 356 oxide cells both constants were a median 2% above those of a method in VASP, whose static constant erred by about 25% against measured oxides. That one was 1.6 to 1.8 times too high for five of nine films with much La or Zr, and only 0.4 to 0.6 of the four highest measured constants, those of Nb₂O₅, SrTa₂O₆, LaLuO₃ and a bismuth borate.", "electronic_dielectric_constant": 3.49, "static_dielectric_constant": 11.7, "mean_born_charges_e": {"Ba": 2.68, "N": -2.4, "O": -2.06, "Si": 3.01}}, "run_times": ["r²SCAN+rVV10 relaxation, perturbation theory with a field and Allen–Feldman sums in our DFT code (103 atoms): 476 s on 16 vCPUs (AMD EPYC)."]}